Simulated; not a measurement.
{"formula": "La2Cu4InGa3", "space_group": "P-4m2", "property": "relaxed structure and formation energy", "method": {"name": "r²SCAN", "program": "dft", "known_error": "On alloys and other crystals with few anions or none in our tests, it missed measured formation enthalpies by 0.05 eV per atom and volumes by 1.5% on average. Its competing phases and elements may have used any of our builds. Put on one zero, their energies agreed within 0.13 meV per atom in nine of ten, but about one magnetic run in fifty ended in another state."}, "notes": ["A learned potential took the relaxation's first steps, and DFT finished it. No distortion of lower symmetry was looked for, except any that an order of spins or orbitals brings, so the crystal may be unstable against one.", "The hull is built from a list of measured and predicted phases of these elements, in the same method. Most of those were relaxed by a learned potential and then loosely by DFT, which in a few left the potential's cell as it was.", "In our tests the cohesive energies of 22 transition metals missed by 0.4 eV per atom on average, and a compound carries its elements' errors in proportion.", "The states at the Fermi level are averaged over about 0.1 eV.", "A label such as Cu1 counts that element's sites, in the structure's order.", "The formation energy is relative to double hcp La, fcc Cu, tetragonal In and α-Ga.", "Our list of phases has no other structure of this formula, so none was compared."], "values": {"formation_energy_eV_per_atom": -0.451, "energy_above_hull_meV_per_atom": 21, "cohesive_energy_eV_per_atom": 3.89, "band_gap_eV": 0.0, "states_at_fermi_level_per_eV_per_atom": 0.56, "unenhanced_sommerfeld_coefficient_mJ_per_K2_per_mol_of_atoms": 1.32, "density_g_per_cm3": 7.44, "volume_Å3_per_atom": 19.09, "magnetic_order": "none", "dimensions_of_bonding": 3, "is_polar": false, "nearest_neighbours_Å": {"Cu–Ga": 2.44, "Cu–In": 2.61, "La–Cu": 3.24}, "neighbours": {"La": "8 Cu (4 at 3.24 and 4 at 3.30 Å), 6 Ga (4 at 3.28 and 2 at 3.46 Å) and 2 In at 3.46 Å", "Cu1 and Cu2": "4 Ga at 2.48 Å, 4 Cu at 3.05 Å and 4 La at 3.24 Å", "Cu3": "3 Ga (1 at 2.44 and 2 at 2.61 Å), 2 In at 2.61 Å and 4 La at 3.30 Å", "In": "4 Cu at 2.61 Å, 4 Ga at 3.05 Å and 4 La at 3.46 Å [distorted cuboctahedron]", "Ga1": "4 Cu at 2.61 Å, 4 In at 3.05 Å and 4 La at 3.46 Å [distorted cuboctahedron]", "Ga2": "5 Cu (1 at 2.44 and 4 at 2.48 Å) and 4 La at 3.28 Å"}, "shortest_distances_of_other_pairs_Å": {"Ga–Ga": 3.91}, "lowest_mixture_of_other_formulas": [{"formula": "LaGa2", "space_group": "P6/mmm", "share_of_atoms": 0.324, "formation_energy_eV_per_atom": -0.819, "structure_is_from": "the Materials Project"}, {"formula": "LaCu9Ga4", "space_group": "I4/mcm", "share_of_atoms": 0.295, "formation_energy_eV_per_atom": -0.272, "structure_is_by_analogy": true}, {"formula": "LaCu5In", "space_group": "Pnnm", "share_of_atoms": 0.295, "formation_energy_eV_per_atom": -0.233, "structure_is_from": "the Materials Project"}, {"formula": "LaIn2", "space_group": "Imma", "share_of_atoms": 0.087, "formation_energy_eV_per_atom": -0.67, "structure_is_from": "the Materials Project"}], "energy_above_that_mixture_meV_per_atom": 21}, "structure": {"cell": {"a": 4.318, "c": 10.241}, "sites": [["La", "2g", 0, 0.5, 0.2358], ["Cu", "1a", 0, 0, 0], ["Cu", "1b", 0.5, 0.5, 0], ["Cu", "2g", 0, 0.5, 0.643], ["In", "1c", 0.5, 0.5, 0.5], ["Ga", "1d", 0, 0, 0.5], ["Ga", "2g", 0, 0.5, 0.881]], "relaxed_in": "r²SCAN", "before_relaxation": {"source": "a calculated one from the Alexandria database", "space_group": "P-4m2", "cell": {"a": 4.35, "c": 10.306}, "sites": [["La", "2g", 0, 0.5, 0.2349], ["Cu", "1a", 0, 0, 0], ["Cu", "1b", 0.5, 0.5, 0], ["Cu", "2g", 0, 0.5, 0.643], ["In", "1c", 0.5, 0.5, 0.5], ["Ga", "1d", 0, 0, 0.5], ["Ga", "2g", 0, 0.5, 0.8788]]}}, "notes_on_the_results": {"notes": ["No lower state came from starting with parallel or opposed spins."]}, "run_times": {"relaxation_and_ground_state": ["The learned potential PET-MAD, first guess at the structure, which DFT may not use (10 atoms): 9 s on 4 vCPUs (AMD EPYC).", "r²SCAN single point, 8 runs (10 atoms): from 12 s (192 k-points, light settings) to 40 s (192 k-points, spin-polarised, light settings) on 4 vCPUs (AMD EPYC), summing to 3.2 min.", "r²SCAN single point, 4 runs (20 atoms, spin-polarised, light settings): from 19 s (98 k-points) to 29 s (96 k-points) on 16 vCPUs (AMD EPYC), summing to 99 s.", "r²SCAN relaxation (10 atoms, 196 k-points, 5 steps): 28 s on 4 vCPUs (AMD EPYC).", "r²SCAN single point with band energies (10 atoms, 256 k-points, bands at 126 k-points): 15 s on 16 vCPUs (AMD EPYC).", "Together these used 46 vCPU-minutes."]}}